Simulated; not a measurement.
{"formula": "C7H5Cl5OTi", "space_group": "P-1", "property": "relaxed structure and formation energy", "method": {"name": "r²SCAN+rVV10", "program": "dft", "known_error": "On molecular and organic crystals with hydrogen in our tests, none with a Hubbard U, it put 14 formation energies 0.1 eV per atom below their measured enthalpies, and made volumes 5% too small, on average. Its competing phases and elements may have used any of our builds. Put on one zero, their energies agreed within 0.13 meV per atom in nine of ten, but about one magnetic run in fifty ended in another state."}, "notes": ["The hull is built from a list of measured and predicted phases of these elements, in the same method. Most of those were relaxed by a learned potential and then loosely by DFT, which in a few left the potential's cell as it was.", "In our tests the cohesive energies of 22 transition metals missed by 0.4 eV per atom on average, and a compound carries its elements' errors in proportion.", "The formation energy leaves out zero-point energy, which matters with so much hydrogen.", "The cohesive energy is relative to free atoms, and not to free molecules.", "An organic compound can lie far above the hull and still keep, since its bonds change only over high barriers.", "The groups are judged by their atoms' distances, and leave out bonds to metals.", "A label such as H1 counts that element's sites, in the structure's order.", "Our list of phases has no other structure of this formula, so none was compared.", "In a crystal of molecules, the gap in r²SCAN+rVV10 was typically 35 to 45% narrower than by G₀W₀ in our tests."], "structure": {"cell": {"a": 8.116, "b": 8.806, "c": 9.329, "alpha": 64.35, "beta": 77.73, "gamma": 72.7}, "sites": [["Ti", "2i", 0.0541, 0.3137, 0.4308], ["H", "2i", 0.1226, 0.7421, 0.0618], ["H", "2i", 0.1557, 1.0139, 0.829], ["H", "2i", 0.2978, 0.1255, 0.1283], ["H", "2i", 0.3296, 0.3961, 0.8953], ["H", "2i", 0.4457, 0.0798, 0.7364], ["C", "2i", 0.2484, 0.7726, 0.0187], ["C", "2i", 0.2675, 0.9243, 0.8898], ["C", "2i", 0.3631, 0.5041, 0.2364], ["C", "2i", 0.3938, 0.657, 0.0976], ["C", "2i", 0.4243, 0.1547, 0.086], ["C", "2i", 0.4309, 0.9608, 0.8377], ["C", "2i", 0.4418, 0.3063, 0.9556], ["O", "2i", 0.2227, 0.4647, 0.2733], ["Cl", "2i", 0.0278, 0.6891, 0.7817], ["Cl", "2i", 0.143, 0.392, 0.6253], ["Cl", "2i", 0.1457, 0.8068, 0.3841], ["Cl", "2i", 0.2705, 0.0814, 0.4854], ["Cl", "2i", 0.4688, 0.6232, 0.6454]], "relaxed_in": "r²SCAN+rVV10", "before_relaxation": {"source": "a measured one from the Crystallography Open Database", "space_group": "P-1", "cell": {"a": 8.171, "b": 8.851, "c": 9.566, "alpha": 64.31, "beta": 77.91, "gamma": 72.17}, "sites": [["Ti", "2i", 0.0535, 0.314, 0.4334], ["H", "2i", 0.1444, 0.7409, 0.0551], ["H", "2i", 0.1768, 0.9841, 0.8344], ["H", "2i", 0.3187, 0.1379, 0.107], ["H", "2i", 0.3493, 0.3849, 0.8976], ["H", "2i", 0.4421, 0.0437, 0.7576], ["C", "2i", 0.2489, 0.7671, 0.0207], ["C", "2i", 0.2701, 0.9148, 0.8909], ["C", "2i", 0.3594, 0.5046, 0.2411], ["C", "2i", 0.3911, 0.6548, 0.1026], ["C", "2i", 0.4276, 0.1629, 0.0781], ["C", "2i", 0.4311, 0.9485, 0.8428], ["C", "2i", 0.4463, 0.3103, 0.9474], ["O", "2i", 0.2209, 0.4666, 0.2767], ["Cl", "2i", 0.0284, 0.6852, 0.7738], ["Cl", "2i", 0.1416, 0.3918, 0.6214], ["Cl", "2i", 0.1424, 0.8056, 0.3894], ["Cl", "2i", 0.2696, 0.0835, 0.4847], ["Cl", "2i", 0.4742, 0.6209, 0.6417]]}}, "values": {"formation_energy_eV_per_atom": -0.638, "energy_above_hull_meV_per_atom": 150, "cohesive_energy_eV_per_atom": 4.85, "band_gap_eV": 2.27, "gap_is_direct": true, "least_direct_gap_eV": 2.27, "density_g_per_cm3": 1.92, "volume_Å3_per_atom": 15.03, "magnetic_order": "none", "covalent_groups_of_non_metals_per_formula_unit": {"C7H5ClO": 1}, "dimensions_of_bonding": 0, "is_polar": false, "nearest_neighbours_Å": {"H–C": 1.08, "C–O": 1.23, "C–C": 1.38, "C–Cl": 1.73, "Ti–O": 2.08, "Ti–Cl": 2.21}, "neighbours": {"Ti": "1 O at 2.08 Å and 5 Cl (1 at 2.21, 2 at 2.23 and 2 at 2.50 Å) [TiOCl₅ octahedron, uneven bonds, angles 80 to 99°]", "H1, H2, H3, H4 and H5": "1 C at 1.08 Å", "C1, C2, C5, C6 and C7": "1 H at 1.08 Å and 2 C at 1.38 to 1.41 Å (C–C–C 119 to 121°)", "C3": "1 O at 1.23 Å, 1 C at 1.45 Å (O–C–C 122°) and 1 Cl at 1.73 Å", "C4": "3 C (1 at 1.40, 1 at 1.41 and 1 at 1.45 Å)", "O": "1 C at 1.23 Å and 1 Ti at 2.08 Å (C–O–Ti 152°)", "Cl1, Cl3 and Cl4": "1 Ti at 2.21 to 2.23 Å", "Cl2": "2 Ti at 2.50 Å (100° apart)", "Cl5": "1 C at 1.73 Å"}, "shortest_distances_of_other_pairs_Å": {"Ti–Ti": 3.83}, "lowest_mixture_of_other_formulas": [{"formula": "C", "share_of_atoms": 0.342}, {"formula": "TiCl4", "space_group": "C2/c", "share_of_atoms": 0.263, "formation_energy_eV_per_atom": -1.897, "structure_is_by_analogy": true}, {"formula": "(H3O)Cl", "space_group": "R3m", "share_of_atoms": 0.263, "formation_energy_eV_per_atom": -0.969, "structure_is_from": "the Materials Project"}, {"formula": "CH4", "space_group": "I-43m", "share_of_atoms": 0.132, "formation_energy_eV_per_atom": -0.258, "structure_is_from": "the Materials Project"}], "energy_above_that_mixture_meV_per_atom": 150}, "measured": ["Measured at 123 K: a = 8.171 Å, b = 8.851 Å, c = 9.566 Å, α = 64.31°, β = 77.91° and γ = 72.17° (Journal of Organic Chemistry, 2005; COD 4020240). The relaxed volume is 3.4% smaller. In the measured cell, the relaxed fractional coordinates put every atom but H within 0.10 Å of its measured place, and every H within 0.31 Å. A measured place of H is often rough, above all where it was found with X-rays, which hardly see H and put it too near the atom that it is bonded to.", "Measured: volume 15.56 Å³/atom (123 K, diffraction)."], "notes_on_the_results": {"notes": ["DFT reaches this structure both by itself and after a learned potential has taken the relaxation's first steps. No distortion of lower symmetry was looked for, except any that an order of spins or orbitals brings, so the crystal may be unstable against one.", "Through its 1 O and 5 Cl, Ti shares an edge with 1 Ti. That count leaves out C.", "The strongest bonds, judged by their lengths, form separate Ti₂H₁₀C₁₄O₂Cl₁₀ groups, and the shortest contact between those is H–Cl at 2.83 Å. Between atoms other than H it is C–Cl at 3.41 Å.", "The formation energy is relative to ω-Ti (lower in r²SCAN+rVV10 than its usual form), H₂ molecules, graphite, O₂ molecules and Cl₂ molecules.", "The TiCl₄ in the mixture lies 12 meV per atom below a measured form, which is in space group P2_1/c (COD 2201249).", "No moments survive from a start with parallel spins.", "The band gap is direct, at the zone-boundary point k = (0, 0.5, 0.5). The conduction bands are as low at a point near k = (0.04, 0.35, 0.1), to within 0.01 eV. Here k is in the reciprocal axes of the conventional cell."]}, "run_times": {"relaxation_and_ground_state": ["The learned potential PET-MAD, first guess at the structure, which DFT may not use (38 atoms): 23 s on 4 vCPUs (AMD EPYC).", "r²SCAN+rVV10 single point, 2 runs (38 atoms, 18 k-points, spin-polarised): 12 to 13 s each on 16 vCPUs (AMD EPYC).", "r²SCAN+rVV10 relaxation, 4 runs (38 atoms): from 13 s (3×3×3 k-mesh, 2 steps) to 33 s (18 k-points, 11 steps) on 16 vCPUs (AMD EPYC), summing to 94 s.", "r²SCAN+rVV10 single point with band energies, 3 runs (38 atoms, 3×3×3 k-mesh): from 11 s (bands at 15 k-points) to 21 s (bands at 93 k-points) on 16 vCPUs (AMD EPYC), summing to 46 s.", "Together these used 46 vCPU-minutes."]}}